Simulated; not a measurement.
{"formula": "LaPdGa2", "space_group": "Cmmm", "property": "relaxed structure and formation energy", "method": {"name": "r²SCAN", "program": "dft", "known_error": "On alloys and other crystals with few anions or none in our tests, it missed measured formation enthalpies by 0.05 eV per atom and volumes by 1.5% on average. Its competing phases and elements may have used any of our builds. Put on one zero, their energies agreed within 0.13 meV per atom in nine of ten, but about one magnetic run in fifty ended in another state."}, "notes": ["A learned potential took the relaxation's first steps, and DFT finished it. No distortion of lower symmetry was looked for, except any that an order of spins or orbitals brings, so the crystal may be unstable against one.", "The hull is built from a list of measured and predicted phases of these elements, in the same method. Most of those were relaxed by a learned potential and then loosely by DFT, which in a few left the potential's cell as it was.", "In our tests the cohesive energies of 22 transition metals missed by 0.4 eV per atom on average, and a compound carries its elements' errors in proportion.", "The states at the Fermi level are averaged over about 0.1 eV.", "A label such as Ga1 counts that element's sites, in the structure's order.", "The formation energy is relative to double hcp La, fcc Pd (ferromagnetic in r²SCAN, unlike the real metal; the moments lower that metal by about 10 meV per Pd atom) and α-Ga."], "structure": {"cell": {"a": 4.295, "b": 18.336, "c": 4.338}, "sites": [["La", "4i", 0, 0.3565, 0], ["Pd", "4j", 0, 0.0771, 0.5], ["Ga", "2a", 0, 0, 0], ["Ga", "2c", 0.5, 0, 0.5], ["Ga", "4j", 0, 0.2141, 0.5]], "relaxed_in": "r²SCAN", "before_relaxation": {"source": "a calculated one from the Open Quantum Materials Database", "space_group": "Cmmm", "cell": {"a": 4.322, "b": 18.489, "c": 4.329}, "sites": [["La", "4i", 0, 0.3571, 0], ["Pd", "4j", 0, 0.0779, 0.5], ["Ga", "2a", 0, 0, 0], ["Ga", "2c", 0.5, 0, 0.5], ["Ga", "4j", 0, 0.2139, 0.5]]}}, "values": {"formation_energy_eV_per_atom": -0.824, "energy_above_hull_meV_per_atom": 30, "cohesive_energy_eV_per_atom": 4.25, "band_gap_eV": 0.0, "states_at_fermi_level_per_eV_per_atom": 0.53, "unenhanced_sommerfeld_coefficient_mJ_per_K2_per_mol_of_atoms": 1.25, "density_g_per_cm3": 7.48, "volume_Å3_per_atom": 21.35, "magnetic_order": "none", "dimensions_of_bonding": 3, "is_polar": false, "nearest_neighbours_Å": {"Pd–Ga": 2.51, "La–Pd": 3.29}, "neighbours": {"La": "4 Pd at 3.29 Å and 10 Ga at 3.32 to 3.41 Å", "Pd": "5 Ga (1 at 2.51, 2 at 2.57 and 2 at 2.59 Å), 1 Pd at 2.83 Å and 4 La at 3.29 Å", "Ga1": "4 Pd at 2.59 Å, 4 Ga at 3.05 Å and 4 La at 3.40 Å", "Ga2": "4 Pd at 2.57 Å, 4 Ga at 3.05 Å and 4 La at 3.41 Å", "Ga3": "1 Pd at 2.51 Å, 2 Ga at 2.52 Å and 6 La (4 at 3.32 and 2 at 3.39 Å)"}, "lowest_mixture_of_other_formulas": [{"formula": "La2Pd3Ga5", "space_group": "Ibam", "share_of_atoms": 0.625, "formation_energy_eV_per_atom": -0.854, "structure_is_from": "Alexandria"}, {"formula": "LaGa2", "space_group": "P6/mmm", "share_of_atoms": 0.188, "formation_energy_eV_per_atom": -0.819, "structure_is_from": "the Materials Project"}, {"formula": "LaPdGa", "space_group": "Pnma", "share_of_atoms": 0.188, "formation_energy_eV_per_atom": -0.89, "structure_is_by_analogy": true}], "energy_above_that_mixture_meV_per_atom": 30}, "notes_on_the_results": {"notes": ["Another structure of this formula, one built by analogy with a form of TbPdGa₂, in space group Cmcm, lies 24 meV per atom above the crystal.", "The relaxed crystal is itself among the listed phases, one built by analogy with a form of LaNiGa₂.", "No lower state came from starting with parallel or opposed spins."]}, "run_times": {"relaxation_and_ground_state": ["The learned potential PET-MAD, first guess at the structure, which DFT may not use (8 atoms): 17 s on 4 vCPUs (AMD EPYC).", "r²SCAN single point, 9 runs (8 atoms): from 6 s (200 k-points, light settings) to 31 s (216 k-points, spin-polarised, light settings) on 4 vCPUs, summing to 2.6 min.", "r²SCAN single point, 4 runs (16 atoms, spin-polarised, light settings): from 11 s (108 k-points) to 28 s (144 k-points) on 16 vCPUs (AMD EPYC), summing to 74 s.", "r²SCAN relaxation (8 atoms, 280 k-points, 5 steps): 10 s on 16 vCPUs (AMD EPYC).", "r²SCAN single point with band energies (8 atoms, 270 k-points, bands at 238 k-points): 10 s on 16 vCPUs (AMD EPYC).", "Together these used 37 vCPU-minutes."]}}